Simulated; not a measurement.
{"material": "Ta(110) on Al₂O₃(0001) (corundum structure)", "family": "metal films on oxides and halides", "design": {"metal": "Ta(110)", "substrate": "Al2O3(0001)"}, "interface": "Ta(110) on Al₂O₃(0001) (corundum structure)", "metal_structure": "bcc", "model": "A clean film on a clean face, at 0 K. It is strained to a common cell with at least six of its atoms to a layer, and never to a smaller one or a multiple of that, even where the two lattices match, so it usually meets the face at many different sites. The work of adhesion is the work to part them, or twice the metal's surface energy if that is less. The contact angle follows from it by the Young–Dupré equation.", "method": "r²SCAN+rVV10 with PAW at 450 eV, in the DFT code. The learned potential PET-MAD searched for the face's reconstruction and the film's placing, and DFT relaxed the lowest that it found, with the ceramic's lower half held and the film's outer layers rigid. There is no dipole correction. Each material's crystal and surface energy, and an insulator's band edges, were calculated once beforehand, and aren't among this design's timed runs.", "check_against_measurements": {"summary": "The work of adhesion was compared with published wetting, mostly read at second hand (Harding 1970, Ogino 1973, Li 1992, Gladkikh 2015, and others). Nearly all is of liquid drops, whose works were divided by 0.78, the median ratio of the liquids' measured tensions to the calculated surface energies. On 46 pairs, changes were 0.73 J/m² off, against 0.84 for predicting none, but changes of substrate alone were no better than predicting none, and Fe, Co and Ni on silica came out about 1 J/m² too low. So the least change is supported only for a change of metal. A single contact angle, fitted to all pairs, does better, at 0.60. Pairs that reacted in the laboratory were left out, though some are allowed here, such as Ti on MgO. The angle was not scored, and the height and the barrier are unchecked. Three pairs that were found later, on Y₂O₃ and BaTiO₃, were missed by 0.4 to 0.6 J/m², and leave those figures nearly as they are. Only 16 of the listed crystals were compared, so the rest are unchecked, as are films of Sb, Bi and compounds.", "properties": {"work of adhesion": {"bar": "missed, with an error in a change of 0.73 J/m² where at most 0.45 was allowed, and 73% of signs right where 80% were needed", "least_change_taken_as_resolved": "0.8 J/m²"}}, "failed": {"a work of adhesion's change between two substrates": "an error in a change of 0.68 J/m², against a bar of 0.45 and 0.60 for predicting no change"}}, "work_of_adhesion_J_per_m2": 1.73, "work_to_part_J_per_m2": 1.73, "work_to_part_before_sides_relax_J_per_m2": 2.49, "work_to_part_by_PET_MAD_J_per_m2": 1.31, "given_back_as_sides_relax_J_per_m2": {"film": 0.34, "ceramic": 0.42}, "contact_angle_degrees": 113, "metal_surface_energy_J_per_m2": 2.86, "ceramic_surface_energy_mean_of_both_faces_J_per_m2": 2.13, "first_layer_above_highest_ceramic_atom_angstrom": 2.11, "first_layer_to_nearest_ceramic_atom": {"Ta–Al": {"least_angstrom": 2.68, "mean_angstrom": 2.78, "film_atoms": 10, "film_atoms_near_the_least": 10, "near_means_within_angstrom": 0.35}, "Ta–O": {"least_angstrom": 2.33, "mean_angstrom": 2.65, "film_atoms": 10, "film_atoms_near_the_least": 5, "near_means_within_angstrom": 0.35}}, "in_the_top_angstrom_of_a_cell_of_the_bare_face": "1 Al and 3 O", "area_angstrom2": 78.2, "film_principal_strains": [0.0197, -0.0009], "angle_as_laid_between_film_shortest_in_plane_bond_and_face_shortest_repeat_degrees": 25.3, "k_mesh": [5, 2, 1], "electron_barrier_with_HSE06_edges_eV": 4.12, "ceramic_HSE06_gap_on_its_mesh_eV": 8.16, "barrier_range_over_the_middle_atoms_eV": 0.52, "barrier_definition": "The bulk's HSE06 conduction edge, lined up on the electrostatic potential at the slab's middle atoms, less the slab's r²SCAN+rVV10 Fermi level. The range is the span of those atoms' line-ups. That span is between single sites of a thin, relaxed slab, and isn't the mean's error. In 173 test designs the innermost atoms alone moved the mean by at most about 0.25 eV.", "bulk_HSE06_and_r2SCAN_edges_seconds_on_16_CPUs": 27, "structure_relaxed_by_PET_MAD": {"cell_angstrom": [[4.752, 0.0, 0.0], [0.0, 16.462, 0.0], [0.0, 0.0, 27.257]], "elements": ["Al", "Al", "Al", "Al", "O", "O", "O", "O", "O", "O", "O", "O", "O", "O", "O", "O", "Al", "Al", "Al", "Al", "Al", "Al", "Al", "Al", "O", "O", "O", "O", "O", "O", "O", "O", "O", "O", "O", "O", "Al", "Al", "Al", "Al", "Al", "Al", "Al", "Al", "O", "O", "O", "O", "O", "O", "O", "O", "O", "O", "O", "O", "Al", "Al", "Al", "Al", "Al", "Al", "Al", "Al", "O", "O", "O", "O", "O", "O", "O", "O", "O", "O", "O", "O", "Al", "Al", "Al", "Al", "Ta", "Ta", "Ta", "Ta", "Ta", "Ta", "Ta", "Ta", "Ta", "Ta", "Ta", "Ta", "Ta", "Ta", "Ta", "Ta", "Ta", "Ta", "Ta", "Ta", "Ta", "Ta", "Ta", "Ta", "Ta", "Ta", "Ta", "Ta", "Ta", "Ta", "Ta", "Ta", "Ta", "Ta", "Ta", "Ta", "Ta", "Ta", "Ta", "Ta"], "positions_angstrom": [[4.75, 2.741, 5.5], [2.374, 6.857, 5.5], [4.75, 10.972, 5.5], [2.374, 15.088, 5.5], [3.876, 1.307, 5.658], [1.5, 5.422, 5.658], [3.876, 9.538, 5.658], [1.5, 13.653, 5.658], [1.678, 2.702, 5.659], [4.054, 6.817, 5.659], [1.678, 10.933, 5.659], [4.054, 15.048, 5.659], [1.569, 0.101, 5.658], [3.945, 4.216, 5.658], [1.569, 8.332, 5.658], [3.945, 12.447, 5.658], [4.75, 16.46, 6.536], [2.374, 4.114, 6.536], [4.75, 8.229, 6.536], [2.374, 12.344, 6.536], [2.375, 1.37, 6.803], [4.751, 5.486, 6.803], [2.375, 9.601, 6.803], [4.751, 13.716, 6.803], [3.273, 16.457, 7.804], [0.897, 4.111, 7.804], [3.273, 8.226, 7.804], [0.897, 12.342, 7.804], [3.118, 2.836, 7.804], [0.742, 6.952, 7.804], [3.118, 11.067, 7.804], [0.742, 15.183, 7.804], [0.735, 1.281, 7.804], [3.111, 5.396, 7.804], [0.735, 9.512, 7.804], [3.111, 13.627, 7.804], [0.0, 2.744, 8.661], [2.376, 6.859, 8.661], [0.0, 10.974, 8.661], [2.376, 15.09, 8.661], [-0.003, -0.0, 9.115], [2.372, 4.113, 9.133], [0.002, 8.231, 9.159], [2.381, 12.351, 9.142], [1.48, 2.748, 9.965], [3.86, 6.854, 10.036], [1.47, 10.97, 10.029], [3.842, 15.082, 9.972], [4.005, 4.002, 10.004], [1.621, 8.142, 10.07], [4.019, 12.274, 10.012], [1.656, 16.364, 9.919], [4.0, 1.478, 9.954], [1.627, 5.596, 10.013], [4.024, 9.704, 10.046], [1.662, 13.806, 9.994], [2.362, 1.352, 10.893], [4.749, 5.421, 10.99], [2.391, 9.633, 11.014], [4.774, 13.771, 10.942], [4.754, 2.699, 11.218], [2.39, 6.82, 11.277], [4.757, 11.042, 11.281], [2.366, 15.134, 11.208], [0.889, 1.391, 12.012], [3.256, 5.47, 12.146], [0.868, 9.735, 12.289], [3.242, 13.934, 12.28], [3.062, 0.077, 12.08], [0.714, 4.079, 12.128], [3.06, 8.263, 12.187], [0.694, 12.478, 12.155], [3.22, 2.54, 12.221], [0.836, 6.703, 12.286], [3.18, 10.958, 12.173], [0.787, 15.048, 12.018], [4.731, 16.478, 12.55], [2.376, 4.031, 12.641], [4.75, 8.229, 12.581], [2.37, 12.441, 12.647], [3.24, 5.046, 14.956], [5.604, 6.555, 14.578], [3.186, 8.177, 14.84], [5.628, 9.803, 14.614], [3.253, 11.3, 14.912], [5.555, 12.992, 14.86], [3.235, 14.555, 14.522], [5.66, 16.34, 15.071], [3.167, 18.197, 14.438], [5.531, 3.338, 14.849], [3.206, 3.213, 17.036], [5.597, 4.905, 17.055], [3.212, 6.557, 17.129], [5.59, 8.166, 17.049], [3.216, 9.777, 17.119], [5.601, 11.418, 17.068], [3.218, 13.091, 17.051], [5.595, 14.694, 17.098], [3.242, 16.396, 16.965], [5.586, 18.082, 17.059], [3.215, 4.869, 19.427], [5.591, 6.515, 19.427], [3.215, 8.161, 19.427], [5.591, 9.807, 19.427], [3.215, 11.454, 19.427], [5.591, 13.1, 19.427], [3.215, 14.746, 19.427], [5.591, 16.392, 19.427], [3.215, 18.038, 19.427], [5.591, 3.223, 19.427], [3.215, 3.223, 21.757], [5.591, 4.869, 21.757], [3.215, 6.515, 21.757], [5.591, 8.161, 21.757], [3.215, 9.808, 21.757], [5.591, 11.454, 21.757], [3.215, 13.1, 21.757], [5.591, 14.746, 21.757], [3.215, 16.392, 21.757], [5.591, 18.038, 21.757]]}, "structure_relaxed_by_DFT": {"cell_angstrom": [[4.752, 0.0, 0.0], [0.0, 16.462, 0.0], [0.0, 0.0, 27.257]], "elements": ["Al", "Al", "Al", "Al", "O", "O", "O", "O", "O", "O", "O", "O", "O", "O", "O", "O", "Al", "Al", "Al", "Al", "Al", "Al", "Al", "Al", "O", "O", "O", "O", "O", "O", "O", "O", "O", "O", "O", "O", "Al", "Al", "Al", "Al", "Al", "Al", "Al", "Al", "O", "O", "O", "O", "O", "O", "O", "O", "O", "O", "O", "O", "Al", "Al", "Al", "Al", "Al", "Al", "Al", "Al", "O", "O", "O", "O", "O", "O", "O", "O", "O", "O", "O", "O", "Al", "Al", "Al", "Al", "Ta", "Ta", "Ta", "Ta", "Ta", "Ta", "Ta", "Ta", "Ta", "Ta", "Ta", "Ta", "Ta", "Ta", "Ta", "Ta", "Ta", "Ta", "Ta", "Ta", "Ta", "Ta", "Ta", "Ta", "Ta", "Ta", "Ta", "Ta", "Ta", "Ta", "Ta", "Ta", "Ta", "Ta", "Ta", "Ta", "Ta", "Ta", "Ta", "Ta"], "positions_angstrom": [[4.75, 2.741, 5.5], [2.374, 6.857, 5.5], [4.75, 10.972, 5.5], [2.374, 15.088, 5.5], [3.876, 1.307, 5.658], [1.5, 5.422, 5.658], [3.876, 9.538, 5.658], [1.5, 13.653, 5.658], [1.678, 2.702, 5.659], [4.054, 6.817, 5.659], [1.678, 10.933, 5.659], [4.054, 15.048, 5.659], [1.569, 0.101, 5.658], [3.945, 4.216, 5.658], [1.569, 8.332, 5.658], [3.945, 12.447, 5.658], [4.75, 16.46, 6.536], [2.374, 4.114, 6.536], [4.75, 8.229, 6.536], [2.374, 12.344, 6.536], [2.375, 1.37, 6.803], [4.751, 5.486, 6.803], [2.375, 9.601, 6.803], [4.751, 13.716, 6.803], [3.273, 16.457, 7.804], [0.897, 4.111, 7.804], [3.273, 8.226, 7.804], [0.897, 12.342, 7.804], [3.118, 2.836, 7.804], [0.742, 6.952, 7.804], [3.118, 11.067, 7.804], [0.742, 15.183, 7.804], [0.735, 1.281, 7.804], [3.111, 5.396, 7.804], [0.735, 9.512, 7.804], [3.111, 13.627, 7.804], [0.0, 2.744, 8.661], [2.376, 6.859, 8.661], [0.0, 10.974, 8.661], [2.376, 15.09, 8.661], [-0.005, -0.001, 9.108], [2.373, 4.112, 9.125], [0.004, 8.233, 9.148], [2.378, 12.351, 9.131], [1.48, 2.744, 9.96], [3.863, 6.863, 10.032], [1.468, 10.973, 10.009], [3.838, 15.086, 9.967], [4.007, 3.999, 9.994], [1.626, 8.143, 10.064], [4.016, 12.274, 9.996], [1.651, 16.364, 9.917], [3.998, 1.472, 9.953], [1.631, 5.594, 9.998], [4.023, 9.695, 10.037], [1.656, 13.809, 9.982], [2.356, 1.351, 10.896], [4.756, 5.424, 10.984], [2.388, 9.638, 11.007], [4.764, 13.765, 10.942], [4.752, 2.699, 11.215], [2.394, 6.82, 11.27], [4.757, 11.042, 11.264], [2.356, 15.124, 11.196], [0.877, 1.382, 12.011], [3.259, 5.472, 12.114], [0.871, 9.734, 12.249], [3.239, 13.905, 12.238], [3.043, 0.06, 12.086], [0.719, 4.076, 12.115], [3.055, 8.257, 12.216], [0.7, 12.475, 12.131], [3.208, 2.546, 12.203], [0.83, 6.699, 12.251], [3.18, 10.948, 12.134], [0.781, 15.048, 12.015], [4.712, 16.473, 12.541], [2.384, 4.049, 12.635], [4.769, 8.231, 12.548], [2.373, 12.416, 12.636], [3.221, 5.03, 14.983], [5.569, 6.546, 14.576], [3.14, 8.187, 14.741], [5.591, 9.82, 14.619], [3.234, 11.333, 14.949], [5.572, 13.004, 14.827], [3.254, 14.582, 14.48], [5.75, 16.373, 15.01], [3.194, 18.222, 14.436], [5.55, 3.351, 14.817], [3.218, 3.205, 17.012], [5.598, 4.905, 17.041], [3.197, 6.579, 17.093], [5.568, 8.174, 17.006], [3.201, 9.778, 17.087], [5.6, 11.44, 17.051], [3.227, 13.129, 17.019], [5.598, 14.709, 17.052], [3.258, 16.411, 16.922], [5.596, 18.096, 17.03], [3.219, 4.88, 19.331], [5.595, 6.527, 19.331], [3.219, 8.173, 19.331], [5.595, 9.819, 19.331], [3.219, 11.465, 19.331], [5.595, 13.111, 19.331], [3.219, 14.758, 19.331], [5.595, 16.404, 19.331], [3.219, 18.05, 19.331], [5.595, 3.234, 19.331], [3.219, 3.234, 21.661], [5.595, 4.88, 21.661], [3.219, 6.527, 21.661], [5.595, 8.173, 21.661], [3.219, 9.819, 21.661], [5.595, 11.465, 21.661], [3.219, 13.111, 21.661], [5.595, 14.758, 21.661], [3.219, 16.404, 21.661], [5.595, 18.05, 21.661]]}, "notes_on_the_results": {"warnings": ["The ceramic's top, from which the height is taken, is at its highest Al, and 0.36 Å above the bare face's. Of the atoms in its outer 1 Å, 4 of 4 Al have risen by 0.26 to 0.36 Å, 3 of 12 O have risen by 0.11 to 0.12 Å and 2 of 12 O have sunk by 0.12 Å. The rest have kept their heights within 0.1 Å."]}, "run_times": ["search of a film's placings with PET-MAD (120 atoms): 80 s on 16 vCPUs (Intel Xeon).", "r²SCAN+rVV10 relaxation of a slab, 5 runs (40 to 120 atoms): 42 to 310 s each on 16 vCPUs (AMD EPYC, Intel Xeon).", "r²SCAN+rVV10 levels of a slab (120 atoms): 84 s on 16 vCPUs (Intel Xeon)."]}